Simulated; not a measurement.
{"formula": "V4Ga2CN", "space_group": "P-3m1", "property": "plasma frequency and Fermi velocity", "method": {"name": "r²SCAN", "program": "The DFT code and BoltzTraP2 26.3.1", "known_error": "In our tests on 28 metals, its plasma frequencies missed the measured ones by 13% in the median and were mostly too high, most of all in the magnets Fe and FeSn, at 1.7 and 2.6 times the measured."}, "notes": ["BoltzTraP2 interpolated the bands from 231 irreducible k-points. The sums over the Fermi surface are at 300 K, without spin–orbit coupling. The plasma frequency is Drude's, unscreened. All electrons are taken to have one mean free path λ, which isn't calculated. Correlations that make electrons heavier are left out."], "values": {"plasma_frequency_eV": 3.68, "rms_fermi_velocity_1e5_m_per_s": 3.36, "resistivity_times_mean_free_path_1e-16_ohm_m2": 13.4, "lowest_plasma_frequency_eV": 1.54, "highest_plasma_frequency_eV": 4.37, "resistivity_times_mean_free_path_along_best_axis_1e-16_ohm_m2": 9.83, "resistivity_times_mean_free_path_along_worst_axis_1e-16_ohm_m2": 50.0}, "structure": {"cell": {"a": 2.904, "c": 12.742}, "sites": [["V", "2d", "1/3", "2/3", 0.0868], ["V", "2d", "1/3", "2/3", 0.4154], ["Ga", "2d", "1/3", "2/3", 0.7489], ["C", "1a", 0, 0, 0], ["N", "1b", 0, 0, 0.5]], "relaxed_in": "r²SCAN", "starting_structure": "a calculated one, made by putting other elements into a structure from the Materials Project or the Crystallography Open Database and relaxing it with the learned potential PET-OMat"}, "ground_state": {"method": "r²SCAN", "program": "dft", "energy_above_hull_meV_per_atom": 5, "magnetic_order": "none"}, "notes_on_the_results": {"notes": ["The plasma frequency is 4.37 eV in the ab plane and 1.54 along c, with a root mean square of 3.68. On their own k-mesh, these sums have 0.53 states per eV and atom at the Fermi level.", "The resistivity times λ is 9.83 × 10⁻¹⁶ Ω m² in the ab plane and 50.0 along c, with a harmonic mean of 13.4."]}, "run_times": {"this_property": ["r²SCAN single point with band energies, 2 runs (8 atoms, 576 k-points): 13 s (bands at 101 k-points) and 19 s (bands at 231 k-points) on 4 vCPUs (AMD EPYC).", "r²SCAN single point with band energies (8 atoms, 576 k-points, bands at 320 k-points): 10 s on 16 vCPUs (AMD EPYC).", "BoltzTraP2, band interpolation and Boltzmann transport, 2 runs (8 atoms, 6 bands): 5 s (101 irreducible k-points) and 5 s (231 irreducible k-points) on 4 vCPUs (AMD EPYC).", "Together these used 5.5 vCPU-minutes."]}}